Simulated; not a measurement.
{"formula": "HfZrN2", "space_group": "R-3m", "property": "relaxed structure and formation energy", "method": {"name": "r²SCAN", "program": "dft", "known_error": "On compounds other than oxides and halides in our tests, it missed measured formation enthalpies by 0.06 eV per atom and volumes by 1.6% on average. Its competing phases and elements may have used any of our builds. Put on one zero, their energies agreed within 0.13 meV per atom in nine of ten, but about one magnetic run in fifty ended in another state."}, "notes": ["A learned potential took the relaxation's first steps, and DFT finished it. No distortion of lower symmetry was looked for, except any that an order of spins or orbitals brings, so the crystal may be unstable against one.", "The values with spin–orbit coupling rest on a further run, with no atom moved. All the others leave it out.", "The hull is built from a list of measured and predicted phases of these elements, in the same method. Most of those were relaxed by a learned potential and then loosely by DFT, which in a few left the potential's cell as it was.", "In our tests the cohesive energies of 22 transition metals missed by 0.4 eV per atom on average, and a compound carries its elements' errors in proportion.", "The states at the Fermi level are averaged over about 0.1 eV.", "The formation energy is relative to hcp Hf, ω-Zr (lower in r²SCAN than its usual form) and N₂ molecules.", "The relaxed crystal is itself among the listed phases, one from the Materials Project."], "structure": {"cell": {"a": 3.216, "c": 15.854}, "sites": [["Hf", "3a", 0, 0, 0], ["Zr", "3b", 0, 0, 0.5], ["N", "6c", 0, 0, 0.2538]], "relaxed_in": "r²SCAN", "before_relaxation": {"source": "a calculated one from the Materials Project", "space_group": "R-3m", "cell": {"a": 3.213, "c": 15.83}, "sites": [["Hf", "3a", 0, 0, 0], ["Zr", "3b", 0, 0, 0.5], ["N", "6c", 0, 0, 0.2546]]}}, "values": {"formation_energy_eV_per_atom": -1.92, "energy_above_hull_meV_per_atom": 50, "cohesive_energy_eV_per_atom": 7.33, "band_gap_eV": 0.0, "states_at_fermi_level_per_eV_per_atom": 0.31, "unenhanced_sommerfeld_coefficient_mJ_per_K2_per_mol_of_atoms": 0.73, "density_g_per_cm3": 10.44, "volume_Å3_per_atom": 11.84, "magnetic_order": "none", "formation_energy_with_spin_orbit_eV_per_atom": -1.917, "band_gap_with_spin_orbit_eV": 0.0, "states_at_fermi_level_with_spin_orbit_per_eV_per_atom": 0.31, "dimensions_of_bonding": 3, "is_polar": false, "nearest_neighbours_Å": {"Hf–N": 2.24, "Zr–N": 2.31}, "neighbours": {"Hf": "6 N at 2.24 Å, 6 Hf at 3.22 Å and 6 Zr at 3.23 Å [HfN₆ octahedron]", "Zr": "6 N at 2.31 Å, 6 Zr at 3.22 Å and 6 Hf at 3.23 Å [ZrN₆ octahedron]", "N": "3 Hf at 2.24 Å and 3 Zr at 2.31 Å"}, "lowest_mixture_of_other_formulas": [{"formula": "HfN", "space_group": "P6_3/mmc", "share_of_atoms": 0.5, "formation_energy_eV_per_atom": -1.918, "structure_is_from": "OQMD"}, {"formula": "ZrN", "space_group": "P6_3/mmc", "share_of_atoms": 0.5, "formation_energy_eV_per_atom": -1.953, "structure_is_from": "our own calculations"}], "energy_above_that_mixture_meV_per_atom": 16}, "notes_on_the_results": {"notes": ["Through its 6 N, Hf shares edges with 6 Hf and 6 Zr, and corners with 6 Zr. Through its 6 N, Zr shares edges with 6 Hf and 6 Zr, and corners with 6 Hf.", "The crystal lies 50 meV per atom above another structure of this formula, one from Alexandria in space group P6_3/mmc. That structure has a formation energy of −1.970 eV per atom and 11.9 Å³ per atom, and is listed with 8 atoms in its primitive cell. On its own mesh of k-points, that structure's gap is zero in r²SCAN.", "The HfN in the mixture lies 39 meV per atom below a measured form, which is in space group Fm-3m (COD 1539063).", "The ZrN in the mixture lies 16 meV per atom below a measured form, which is in space group Fm-3m (COD 1538058).", "No lower state came from starting with parallel or opposed spins."]}, "run_times": {"relaxation_and_ground_state": ["r²SCAN single point, 8 runs: from 4 s (4 atoms, 196 k-points, spin-polarised) to 73 s (8 atoms, 432 k-points, spin-polarised, light settings) on 4 vCPUs, summing to 2.2 min.", "r²SCAN relaxation, 2 runs (4 atoms): 11 s (864 k-points, 5 steps) and 25 s (5,324 k-points, 6 steps) on 4 vCPUs.", "r²SCAN single point with band energies (4 atoms, 864 k-points, bands at 396 k-points): 9 s on 4 vCPUs (Intel Xeon 6975P-C).", "r²SCAN single point with density of states (4 atoms, 2,916 k-points): 14 s on 4 vCPUs (Intel Xeon Platinum 8375C).", "r²SCAN+SOC single point with density of states (4 atoms, 2,916 k-points): 41 s on 4 vCPUs (Intel Xeon Platinum 8375C).", "Together these used 15 vCPU-minutes."]}}